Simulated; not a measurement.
{"formula": "Gd4VO4Se4", "space_group": "C2/m", "property": "refractive index and optical absorption", "method": {"name": "r²SCAN by independent particles, moved to HSE06's gap, without excitons, local fields, phonons or spin–orbit coupling", "program": "dft", "known_error": "We have no test on magnets, and in our tests on 54 other crystals with direct gaps over 1.2 eV, it missed the refractive index measured below the gap by 3% on average."}, "notes": ["In a magnet one shift for all transitions is crude, and those within an ion's own shell, which colour many such crystals, are missing. r²SCAN misplaces the f levels of Gd, so the transitions from or to them are unreliable.", "HSE06 can hold up moments and open a false gap in a compound that is really a metal, as many with one d electron or a mixed valence are.", "The onsets share the error of HSE06's gap. In our tests on 44 magnetic insulators of 3d metals, HSE06 missed the measured gap, mostly an edge of absorption, by 0.7 eV on average, and was usually too wide.", "Coordinates of k are in the reciprocal axes of the conventional cell.", "The remaining notes are on the crystal's structure and ground state.", "r²SCAN can choose the wrong magnetic order, or give one to a crystal that really has none."], "caution": "Some of these results are doubtful; see the notes after them.", "values": {"refractive_index_at_long_wavelengths": 2.57, "electronic_permittivity": 6.63, "refractive_index_at_589_nm": 2.82, "refractive_index_at_589_nm_by_polarisation": {"nearly perpendicular to the ab plane": 2.55, "at 6° from a": 2.8, "along b": 3.1}, "birefringence_at_long_wavelengths": 0.231, "birefringence_at_589_nm": 0.545, "abbe_number": null, "onset_of_direct_absorption_at_1_per_μm_eV": 1.92, "onset_above_band_gap_eV": 0.08, "onset_of_direct_absorption_at_10_per_μm_eV": 2.75, "direct_absorption_at_589_nm_per_μm": 7.5, "efficiency_of_an_ideal_solar_cell_0.5_μm_thick_by_direct_absorption_percent": 23.1}, "structure": {"cell": {"a": 15.911, "b": 3.774, "c": 9.574, "beta": 118.22}, "sites": [["Gd", "4i", 0.2228, 0, 0.3226], ["Gd", "4i", 0.4757, 0, 0.6705], ["V", "2a", 0, 0, 0], ["O", "4i", 0.0503, 0, 0.2162], ["O", "4i", 0.318, 0, 0.5917], ["Se", "4i", 0.1161, 0, 0.6327], ["Se", "4i", 0.3812, 0, 0.9836]], "relaxed_in": "r²SCAN", "starting_structure": "a calculated one from the Open Quantum Materials Database"}, "ground_state": {"method": "r²SCAN", "program": "dft", "energy_above_hull_meV_per_atom": 0, "magnetic_order": "ferrimagnetic", "kind_of_order_is_decided_in_this_method": false}, "notes_on_the_results": {"notes": ["Every transition is moved up by 0.93 eV, which makes the least direct gap 1.88 eV, as in HSE06. The band gap in HSE06 is 1.84 eV, and without phonons nothing is absorbed between the two.", "The transition across r²SCAN's least direct gap, at a point near k = (1, 0.06, 0), is forbidden or nearly so: its Kane energy 2|p|²/m is under 0.01 eV. The first transition at that point whose mean Kane energy is 1 eV or more lies 1.82 eV higher.", "The polarisations' onsets lie close together: their spread, from where one reaches 1 per μm to where all do, is 0.06 eV.", "Up to 9 eV, the mean ε₂, smoothed by 0.1 eV, has peaks of 1.7 at 2.1 eV, 5.7 at 4.1 eV and 8.2 at 6.9 eV.", "Light of 589 nm lies above the direct gap, so the index there is the real part of a complex one, which we haven't tested and which can change fast with the wavelength. The mean index rises by 0.0493 from 656 to 486 nm, for an Abbe number of 36.7, which doesn't count, since the crystal absorbs at or near those wavelengths.", "Sunlight (AM1.5G) offers 18.5 mA/cm² above the band gap of 1.84 eV, of which a film 500 nm thick on a mirror, with no reflection at its front, absorbs 16.3. With only the radiative loss of a perfect absorber with that gap, a film's efficiency would be 23.1%.", "The remaining notes are on the crystal's structure and ground state.", "The magnetic order is undecided, since the lowest states are too close to rank with confidence.", "Without a U, the gap in r²SCAN of a compound with moments on an open d shell can be several times too narrow."]}, "run_times": {"this_property": ["HSE06 single point with band energies (13 atoms, 36 k-points, bands at 11 k-points, spin-polarised): 54 s on 16 vCPUs (Intel Xeon).", "r²SCAN single point with independent-particle optics (13 atoms, 144 k-points, 190 bands, k·p interpolation between the k-points, spin-polarised): 1.9 min on 16 vCPUs (Intel Xeon).", "r²SCAN single point with independent-particle optics (13 atoms, 144 k-points, 1 k-point for the optics, 72 empty bands, spin-polarised): 57 s on 16 vCPUs (Intel Xeon).", "Together these used 59 vCPU-minutes."]}}